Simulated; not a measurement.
{"formula": "CsEuBi", "space_group": "P4/nmm", "property": "Bader charges", "method": {"name": "r²SCAN+rVV10, with Bader's analysis of the density", "program": "our DFT code", "known_error": "In our tests on over 100 crystals, our DFT code's and VASP's mean charges of an element differed by 0.01 e in the median, and by about 0.3 e at most, in perchlorates, where our DFT code's match a calculation with all the electrons."}, "notes": ["A Bader charge is not an oxidation state: in a salt it's usually smaller, and in an alloy it also counts how the atoms share the space.", "Our own script averages the atoms' charges, and gives any maximum of the density on a bond between two like atoms of a non-metal or metalloid to those atoms.", "The values leave out spin–orbit coupling.", "The remaining notes are on the crystal's structure and ground state.", "r²SCAN can make the volume of a compound of divalent Eu 5% too small.", "r²SCAN puts europium's filled 4f states too high, so the real gap may be much wider than r²SCAN's.", "The ground state's two gaps alone don't show whether spin–orbit coupling has inverted the bands.", "With spin–orbit coupling a gap in r²SCAN+rVV10 is usually too narrow, unless the bands are inverted, so it needn't be nearer the real one than the gap without.", "r²SCAN+rVV10 can choose the wrong magnetic order, or give one to a crystal that really has none."], "caution": "The crystal's structure or ground state is in some doubt; see the notes after the results.", "structure": {"origin_choice": 2, "cell": {"a": 5.618, "c": 8.958}, "sites": [["Cs", "2c", 0.25, 0.25, 0.3667], ["Eu", "2a", 0.75, 0.25, 0], ["Bi", "2c", 0.25, 0.25, 0.8015]], "relaxed_in": "r²SCAN+rVV10", "starting_structure": "a calculated one from the Alexandria database"}, "values": {"mean_charges_e": {"Cs": 0.68, "Eu": 1.19, "Bi": -1.86}, "mean_basin_volumes_Å3": {"Cs": 46.1, "Eu": 26.7, "Bi": 66.9}}, "ground_state": {"method": "r²SCAN+rVV10", "program": "our DFT code", "energy_above_hull_meV_per_atom": 0, "magnetic_order": "ferromagnetic", "kind_of_order_is_decided_in_this_method": false}, "notes_on_the_results": {"notes": ["The remaining notes are on the crystal's structure and ground state.", "The magnetic order is undecided, since the lowest states are too close to rank with confidence."]}, "run_times": {"this_property": ["Our DFT code, r²SCAN+rVV10 single point with Bader charges (6 atoms, 256 k-points, spin-polarised): 96 s on 4 vCPUs (Intel Xeon)."]}}